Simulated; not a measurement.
{"material": "amorphous SiO₂/largely crystalline HfO₂ with an oxide layer of 50% In and 50% Ti", "family": "dipole layers between amorphous silica and largely crystalline hafnia", "design": {"dopant": "In", "codopant": "Ti", "share": 50}, "added_cations_1e14_per_cm2": {"In": 3.63, "Ti": 3.63}, "method": "Learned potentials made this structure. NEP89 quenched the two films, and PET-MAD relaxed them, and then, with every mass set to 25 u, melted the middle of the stack at 5000 K, held it at 3200 K for 4.5 ps, cooled it to 1400 K in 9 ps and then to 100 K, and relaxed it. r²SCAN at 500 eV (PAW, Γ point, dipole correction) then relaxed it for up to 12 steps, towards 0.12 eV/Å. Atoms tagged 0 stayed where the potentials put them, and those tagged 2 moved as one body. The undoped stacks' and crystalline oxides' values were calculated beforehand in the DFT code, with the same PAW files. A threshold shift is the vacuum step of a blank, which is the same stack with a layer of HfO₂, less this stack's.", "check_against_measurements": "This method missed its check: for six elements, differences between mean shifts were 0.32 V off, where 0.25 was allowed and predicting no change gives 0.44. That supports a large change's direction, and not its size. The other quantities are unchecked. No measured shift was compared for In. Measured with Ti alone, in other stacks: about +0.25 V for 1 nm of its oxide (Maeng et al., Applied Physics Letters 96, 082905, 2010).", "limits": "There is no silicon channel, gate metal or fixed charge, and the layer was put at the interface by hand. The potentials have no explicit long-range electrostatics. PET-MAD's energies favour large dipoles more than r²SCAN's do, so it probably exaggerates differences between layers. The slab's free faces can set its gap. The melt's height is fixed by an assumed volume for each oxide, which the added thickness mostly repeats.", "note": "This is one small glass. Its step scatters from glass to glass by 0.6 to 1.2 V, depending on the layer, so only the mean of many is a prediction. A state's shares are as the DFT code divides it among the atoms, and another division would give other shares.", "zero_of_the_shifts": "The blank only adds HfO₂ to HfO₂, which should shift nothing, yet its vacuum step lies 0.26 ± 0.05 V from that of the stack with no layer, for an unknown cause. So the zero of these shifts is unsure by about that much, and those from the blank were mostly more negative than the measured ones. This layer's mean shift is negative from the blank and positive from the stack with no layer, so the calculation doesn't show which way it moves a threshold.", "threshold_shift_of_all_cells_V": {"mean": -0.048, "standard_error": 0.059, "cells": 126, "mean_from_the_stack_with_no_layer": 0.223}, "r2SCAN": {"vacuum_step_hafnia_less_silica_eV": -1.442, "slab_gap_eV": 3.403, "highest_filled_state_shares": {"O": 0.95, "Si": 0.02, "Hf": 0.01, "In": 0.01, "Ti": 0.01}, "lowest_empty_state_shares": {"O": 0.25, "Si": 0.01, "Hf": 0.02, "In": 0.07, "Ti": 0.65}, "threshold_shift_V": -0.335, "largest_force_left_eV_per_angstrom": 0.062, "dopants": {"In": {"effective_coordination_number": 4.79, "oxygen_bond_angstrom": 2.124, "share_of_its_oxygens_on_Si": 0.44, "share_of_its_oxygens_on_Hf": 0.56}, "Ti": {"effective_coordination_number": 4.7, "oxygen_bond_angstrom": 1.897, "share_of_its_oxygens_on_Si": 0.25, "share_of_its_oxygens_on_Hf": 0.62}}, "Si_O_Si_bridges": 41, "oxygens_on_one_Si": 14, "O_O_bonds": 0}, "structure_from_the_learned_potentials": {"cell_angstrom": [10.5, 10.5, 29.0], "elements": "O O Si O Si Si Si O O O O Si O O O O O O O Si O Si O Si O Si Si O O Si O Si O O O O O Si O O Si O Si Si O O Si O O O O Si Si O O O Si O Si O O O O O O O O Si O Si Si O O O O O Hf O O Hf Hf Hf O O Hf O O O O O Hf O O Hf Hf Hf Hf O O O O O Hf O Hf O O O Hf O O O O O O O Hf Hf Hf Hf Hf O Hf Hf O O O O O O Hf O O Hf O O O Hf O O Hf O O O In O In Ti O O Ti O In O O O O O O Ti Ti O In O O O", "tags": "1010111001001001011010101001001001000011101110100000010011100111011000101121211111112112222112121211112112212112222211111121211111112111122111111111111111111111111111", "positions_angstrom": [[3.844, 1.387, 9.873], [4.858, 1.587, 7.497], [5.135, 7.048, 9.316], [4.294, 5.002, 6.575], [0.744, 3.268, 11.57], [0.859, 5.953, 12.808], [4.884, 3.277, 14.808], [9.667, 4.363, 5.979], [8.791, 8.791, 8.123], [1.292, 4.783, 11.795], [9.619, 6.216, 7.643], [8.195, 3.984, 6.6], [4.878, 6.346, 10.756], [8.882, 0.385, 5.028], [7.023, 5.058, 6.244], [10.168, 3.263, 10.319], [2.601, 3.229, 5.763], [4.37, 1.796, 15.307], [7.74, 2.332, 10.535], [2.325, 1.642, 5.864], [0.578, 10.024, 13.721], [7.65, 1.052, 5.874], [3.768, 0.644, 12.651], [9.894, 7.629, 8.379], [3.705, 4.346, 15.321], [5.708, 5.776, 6.832], [1.197, 8.036, 6.103], [9.843, 6.425, 12.453], [0.794, 8.129, 7.701], [0.125, 5.529, 6.549], [5.911, 8.453, 9.608], [8.999, 10.402, 8.128], [2.305, 1.253, 7.467], [5.162, 1.566, 17.87], [0.942, 1.291, 5.122], [7.701, 0.554, 7.426], [5.988, 5.991, 8.419], [3.509, 1.893, 8.374], [6.987, 10.376, 11.064], [5.683, 8.326, 12.231], [5.443, 6.683, 12.281], [0.524, 9.231, 5.251], [6.637, 8.806, 11.006], [2.992, 1.012, 11.21], [0.186, 2.913, 13.066], [8.339, 3.732, 8.197], [9.653, 9.9, 12.914], [3.242, 3.494, 8.384], [4.696, 9.592, 6.94], [5.389, 7.23, 6.17], [7.774, 2.646, 5.821], [4.857, 0.524, 6.239], [4.173, 8.086, 6.848], [8.003, 4.784, 10.696], [3.883, 7.493, 8.341], [3.593, 0.827, 5.255], [8.615, 3.604, 9.824], [6.198, 3.608, 15.787], [9.469, 7.516, 11.302], [1.544, 5.079, 7.209], [6.196, 0.616, 5.34], [9.19, 0.798, 12.204], [6.776, 5.993, 12.804], [10.158, 7.179, 9.9], [0.556, 6.672, 5.482], [9.202, 0.387, 9.637], [1.934, 7.146, 12.674], [10.387, 0.167, 5.608], [2.803, 8.039, 5.987], [2.924, 4.26, 6.978], [8.265, 0.838, 10.865], [10.269, 0.291, 7.218], [2.285, 2.879, 21.244], [8.235, 1.138, 21.136], [5.841, 4.617, 22.148], [9.821, 2.914, 18.564], [1.566, 6.363, 23.125], [4.784, 6.368, 20.694], [1.658, 9.964, 17.655], [8.798, 4.689, 19.183], [3.341, 4.748, 17.337], [3.293, 1.088, 17.301], [0.247, 4.674, 19.968], [8.246, 8.269, 21.128], [9.251, 1.114, 22.903], [7.275, 2.938, 19.483], [2.765, 1.104, 19.338], [5.839, 1.116, 22.156], [8.037, 2.864, 23.25], [2.895, 8.115, 23.086], [6.729, 6.369, 21.53], [4.32, 6.204, 13.301], [1.118, 5.695, 14.424], [1.566, 9.86, 23.129], [3.831, 8.095, 21.258], [6.729, 2.866, 21.53], [1.284, 2.908, 19.383], [8.035, 6.359, 23.245], [2.758, 4.671, 19.383], [7.096, 9.96, 19.453], [1.697, 6.09, 17.496], [9.675, 6.392, 18.224], [9.253, 4.615, 22.89], [10.203, 8.904, 11.743], [8.798, 1.24, 19.134], [2.891, 1.112, 23.076], [10.314, 2.857, 22.187], [5.085, 4.279, 18.125], [6.729, 9.866, 21.533], [8.244, 4.532, 21.172], [2.3, 6.388, 21.276], [8.034, 9.86, 23.256], [10.313, 6.362, 22.189], [10.313, 9.86, 22.198], [5.838, 8.116, 22.157], [0.526, 4.61, 23.963], [3.83, 4.612, 21.228], [3.814, 1.114, 21.217], [3.049, 8.224, 17.362], [0.665, 9.94, 15.784], [3.039, 6.71, 14.604], [5.893, 9.903, 15.353], [9.251, 8.115, 22.899], [8.619, 8.116, 19.056], [2.893, 4.616, 23.075], [2.763, 7.958, 19.305], [0.166, 8.063, 19.86], [2.274, 9.801, 21.257], [7.382, 8.505, 17.365], [5.356, 3.287, 13.281], [1.197, 6.354, 19.479], [4.733, 9.851, 20.738], [0.526, 1.115, 23.972], [6.325, 10.255, 17.517], [9.806, 8.491, 15.998], [7.626, 1.301, 17.426], [0.288, 1.198, 20.019], [1.565, 2.862, 23.123], [0.525, 8.109, 23.97], [4.767, 2.855, 20.725], [1.034, 9.912, 19.592], [2.701, 0.108, 15.531], [7.786, 4.378, 17.441], [8.396, 9.294, 13.65], [7.05, 4.029, 12.372], [4.004, 6.692, 16.477], [2.128, 9.134, 12.513], [6.335, 3.059, 17.782], [7.943, 7.865, 11.063], [3.621, 8.748, 14.028], [9.885, 2.764, 14.657], [2.286, 2.909, 17.484], [7.727, 8.402, 15.316], [2.212, 10.154, 10.839], [1.963, 2.264, 11.333], [9.838, 4.208, 15.805], [8.2, 3.351, 14.103], [7.516, 6.386, 19.632], [1.799, 8.047, 15.742], [7.929, 4.58, 15.625], [4.278, 10.461, 14.408], [10.209, 1.222, 15.578], [10.436, 6.448, 16.151], [8.196, 6.325, 15.371], [9.607, 9.946, 18.638], [4.345, 9.689, 17.597]]}, "structure_after_r2SCAN": {"cell_angstrom": [10.5, 10.5, 29.0], "elements": "O O Si O Si Si Si O O O O Si O O O O O O O Si O Si O Si O Si Si O O Si O Si O O O O O Si O O Si O Si Si O O Si O O O O Si Si O O O Si O Si O O O O O O O O Si O Si Si O O O O O Hf O O Hf Hf Hf O O Hf O O O O O Hf O O Hf Hf Hf Hf O O O O O Hf O Hf O O O Hf O O O O O O O Hf Hf Hf Hf Hf O Hf Hf O O O O O O Hf O O Hf O O O Hf O O Hf O O O In O In Ti O O Ti O In O O O O O O Ti Ti O In O O O", "tags": "1010111001001001011010101001001001000011101110100000010011100111011000101121211111112112222112121211112112212112222211111121211111112111122111111111111111111111111111", "positions_angstrom": [[3.717, 1.478, 9.912], [4.858, 1.587, 7.497], [5.122, 7.051, 9.309], [4.294, 5.002, 6.575], [0.505, 3.601, 11.596], [0.561, 6.283, 12.804], [4.294, 3.824, 14.65], [9.667, 4.363, 5.979], [8.791, 8.791, 8.123], [1.049, 5.113, 11.826], [9.619, 6.216, 7.643], [8.195, 3.984, 6.6], [4.852, 6.419, 10.787], [8.882, 0.385, 5.028], [7.023, 5.058, 6.244], [9.914, 3.538, 10.383], [2.601, 3.229, 5.763], [3.757, 2.37, 15.198], [7.473, 2.458, 10.322], [2.325, 1.642, 5.864], [0.127, 10.441, 13.645], [7.65, 1.052, 5.874], [3.454, 1.064, 12.614], [9.894, 7.629, 8.379], [3.169, 4.925, 15.203], [5.708, 5.776, 6.832], [1.197, 8.036, 6.103], [9.526, 6.67, 12.462], [0.794, 8.129, 7.701], [0.125, 5.529, 6.549], [5.798, 8.512, 9.52], [8.999, 10.402, 8.128], [2.305, 1.253, 7.467], [4.516, 2.195, 17.726], [0.942, 1.291, 5.122], [7.701, 0.554, 7.426], [5.988, 5.991, 8.419], [3.509, 1.893, 8.374], [6.79, 10.515, 10.863], [5.494, 8.552, 12.158], [5.212, 6.936, 12.331], [0.524, 9.231, 5.251], [6.452, 8.954, 10.915], [2.7, 1.367, 11.176], [-0.112, 3.242, 13.064], [8.339, 3.732, 8.197], [9.241, 10.218, 12.817], [3.242, 3.494, 8.384], [4.696, 9.592, 6.94], [5.389, 7.23, 6.17], [7.774, 2.646, 5.821], [4.857, 0.524, 6.239], [4.173, 8.086, 6.848], [7.64, 4.914, 10.641], [3.883, 7.493, 8.341], [3.593, 0.827, 5.255], [8.384, 3.759, 9.823], [5.641, 4.153, 15.571], [9.246, 7.724, 11.267], [1.544, 5.079, 7.209], [6.196, 0.616, 5.34], [8.851, 1.107, 12.084], [6.447, 6.151, 12.996], [10.06, 7.308, 9.946], [0.556, 6.672, 5.482], [9.115, 0.482, 9.61], [1.577, 7.519, 12.583], [10.387, 0.167, 5.608], [2.803, 8.039, 5.987], [2.924, 4.26, 6.978], [8.04, 1.01, 10.688], [10.269, 0.291, 7.218], [1.557, 3.551, 21.099], [7.493, 1.828, 20.99], [5.094, 5.3, 21.998], [9.147, 3.58, 18.408], [0.819, 7.046, 22.975], [4.052, 7.049, 20.541], [1.029, 10.564, 17.539], [8.097, 5.355, 19.025], [2.688, 5.338, 17.213], [2.659, 1.714, 17.175], [-0.459, 5.324, 19.846], [7.5, 8.942, 20.983], [8.504, 1.798, 22.753], [6.589, 3.616, 19.313], [2.064, 1.764, 19.19], [5.092, 1.799, 22.005], [7.29, 3.547, 23.1], [2.148, 8.798, 22.936], [5.982, 7.052, 21.38], [3.986, 6.705, 13.304], [0.765, 6.146, 14.427], [0.819, 10.543, 22.978], [3.094, 8.778, 21.12], [5.982, 3.549, 21.38], [0.588, 3.562, 19.225], [7.288, 7.042, 23.095], [2.073, 5.313, 19.234], [6.394, 10.649, 19.319], [1.039, 6.72, 17.38], [9.012, 7.03, 18.113], [8.506, 5.298, 22.74], [9.859, 9.168, 11.714], [8.119, 1.916, 19.008], [2.144, 1.796, 22.926], [9.567, 3.54, 22.037], [4.438, 4.866, 17.921], [5.982, 10.55, 21.383], [7.498, 5.209, 21.02], [1.577, 7.048, 21.136], [7.287, 10.544, 23.106], [9.566, 7.045, 22.039], [9.566, 10.544, 22.048], [5.091, 8.8, 22.007], [-0.221, 5.293, 23.813], [3.098, 5.292, 21.097], [3.08, 1.799, 21.081], [2.426, 8.841, 17.246], [0.102, 10.481, 15.684], [2.632, 7.24, 14.541], [5.393, 10.506, 15.254], [8.504, 8.798, 22.749], [7.951, 8.752, 18.93], [2.146, 5.3, 22.925], [2.058, 8.614, 19.179], [-0.534, 8.718, 19.745], [1.545, 10.482, 21.12], [6.748, 9.138, 17.257], [4.736, 3.749, 13.105], [0.491, 7.004, 19.341], [3.999, 10.532, 20.586], [-0.221, 1.798, 23.822], [5.687, 10.902, 17.404], [9.244, 9.064, 15.972], [6.977, 1.965, 17.278], [-0.41, 1.868, 19.889], [0.818, 3.545, 22.973], [-0.222, 8.792, 23.82], [4.037, 3.537, 20.572], [0.328, 10.57, 19.45], [2.143, 0.637, 15.43], [7.171, 5.01, 17.212], [7.952, 9.641, 13.512], [6.534, 4.246, 12.23], [3.422, 7.275, 16.455], [1.683, 9.525, 12.488], [5.733, 3.68, 17.567], [7.714, 7.96, 11.002], [3.193, 9.237, 13.973], [9.375, 3.263, 14.562], [1.621, 3.527, 17.322], [7.193, 8.989, 15.249], [1.776, 10.593, 10.85], [1.785, 2.698, 11.259], [9.25, 4.8, 15.599], [7.7, 3.705, 13.966], [6.804, 7.053, 19.481], [1.248, 8.599, 15.588], [7.358, 5.172, 15.367], [3.77, 10.997, 14.376], [9.632, 1.741, 15.509], [9.87, 7.014, 16.011], [7.714, 6.93, 15.282], [8.917, 10.61, 18.531], [3.728, 10.303, 17.472]]}, "run_times": ["melt and quench of 2 cells with the learned potential PET-MAD, 64 runs (166 atoms): 2,006 to 6,057 s each on 4 vCPUs (AMD EPYC, Intel Xeon).", "r²SCAN relaxation, 127 runs (166 atoms): 87 to 971 s each on 16 vCPUs (AMD EPYC, Intel Xeon).", "HSE06 single point, 4 runs (166 atoms): 554 to 1,938 s each on 16 vCPUs (AMD EPYC, Intel Xeon)."]}